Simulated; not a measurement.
{"formula": "Ta2C", "space_group": "P-3m1", "property": "dilute substitutional solute", "of": {"solute": "W"}, "method": {"name": "r²SCAN supercell, relaxed in a fixed cell and corrected for its strain", "program": "dft", "known_error": "In pure non-magnetic metals, plain r²SCAN missed 22 measured heats of solution by 0.13 eV on average and up to 0.5, 32 changes of volume by 0.6 Å³ and up to 3.8, with transition metals' the worst, and 18 bindings with a vacancy by 0.07 eV and up to 0.2, and all three heats at saturation were 0.3 to 0.7 eV too high; no compound was checked."}, "notes": ["One atom of W took the place of one of Ta or C in a supercell of 54 atoms that repeats every 9.3 Å, and the atoms were relaxed in the fixed cell. Each of two unlike sites was calculated.", "No site between the atoms was calculated. Each relaxation kept its starting symmetry, so a lower form with less would have been missed. Zero-point motion and the entropy of vibrations are left out.", "The values leave out spin–orbit coupling."], "caution": "The crystal's structure or ground state is in some doubt; see the notes after the results.", "structure": {"cell": {"a": 3.11, "c": 4.943}, "sites": [["Ta", "2d", "1/3", "2/3", 0.2534], ["C", "1a", 0, 0, 0]], "relaxed_in": "r²SCAN", "starting_structure": "a measured one from the Crystallography Open Database"}, "values": {"replaces": "Ta", "heat_of_solution_from_its_element_eV": 0.36, "chemical_potential_of_the_replaced_atom_for_that_heat_from_its_element_eV": -0.64, "heat_of_solution_at_saturation_eV": 0.36, "change_of_volume_Å3_per_solute_atom": -2.6, "strongest_binding_with_a_neighbouring_vacancy_that_is_not_rare_at_that_chemical_potential_eV": 0.27, "that_vacancy_is_of": "C"}, "ground_state": {"method": "r²SCAN", "program": "dft", "energy_above_hull_meV_per_atom": 0, "magnetic_order": "none"}, "notes_on_the_results": {"notes": ["Its heat of solution on Ta is 0.36 eV, counted from bcc W (space group Im-3m). That is for the growth of the host that favours the solute most, with a chemical potential, counted from the element at 0 K, of −0.64 eV for Ta, in equilibrium with solid Ta₄C₃ from our own calculations. It would be 9.65 eV on C, in the growth that favours each. So those differences aren't site preferences. In a growth in which the host is poorest in Ta, the W prefers the site of Ta to that of C by 10.56 eV. In a growth in which the host is poorest in C, the W prefers the site of Ta to that of C by 8.65 eV. None of the compounds of W that were calculated would form first in that growth, so the heat at saturation is the same. The higher that is, the less dissolves.", "Relaxing moves the nearest atoms: 3 C by 0.01 Å inwards on average. By the cell's stress and the host's bulk modulus, each atom of W would shrink the crystal by 2.6 Å³, or 19% of a mean atom's volume. The W has next to no moment.", "Its binding energy with a vacancy of C at 2.19 Å is 0.27 eV, so they attract. There the W, which is on Ta, moves 0.07 Å away from the empty site. With other neighbours it is 0.22 eV for Ta at 3.08 Å, 0.22 eV for Ta at 3.11 Å and 0.12 eV for Ta at 3.03 Å. Each is counted from the solute and the vacancy in cells of their own, with every cell corrected for its strain. A lone vacancy takes 2.69 eV on C and 4.81 eV on Ta, in the growth for which the heat of solution is given. A kind that takes over 0.3 eV more than the cheapest is rare, and its binding doesn't count.", "The remaining notes are on the crystal's structure and ground state.", "Learned potentials relaxed some other structures of this formula and put them higher, and DFT didn't calculate them, so one may still be lower."]}, "run_times": {"this_property": ["Choice of a supercell: 4 s on 16 vCPUs (Intel Xeon).", "r²SCAN single point, 3 runs (3 atoms, 4,374 k-points): 35 to 93 s each on 4 vCPUs, summing to 2.8 min.", "r²SCAN single point, 20 runs: from 26 s (53 atoms, 3×3×3 k-mesh, spin-polarised) to 5.0 min (53 atoms, 243 k-points) on 16 vCPUs (AMD EPYC), summing to 33 min.", "r²SCAN relaxation in a fixed cell, 16 runs (3×3×3 k-mesh): from 18 s (54 atoms, 4 steps) to 79 s (53 atoms, 6 steps) on 16 vCPUs (AMD EPYC), summing to 11 min.", "Together these used 12 vCPU-hours.", "Its runs, timed or not, include those on the perfect crystal, but not any shared ones behind its elements' energies and its competing phases."]}}